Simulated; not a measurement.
{"series": "CH3C(C)C(CH)CH3* → CH3C(C)C(C)CH3* + H*, on the clean faces of conductors", "what_changes": "the face", "about": "These values are gathered from the members' own records, and the series may have further members that aren't given here. A pair of members is compared in the methods that have both. The methods disagree on it if two put it in opposite orders, each by more than any stated margin, and it's otherwise too close to tell if one is within that margin. Signs are counted likewise. A percentage is null where the mean size is within the margin. Agreement between methods doesn't show that they're right.", "quantities": [{"quantity": "the reaction's energy, in eV", "methods_and_checks": ["Plane-wave PAW DFT. rev-vdW-DF2 made the structures and vibrations, from starts that learned potentials proposed, and r²SCAN+rVV10, optB88-vdW and RPBE are single points on those structures. optB88-vdW is close kin to rev-vdW-DF2, so their agreement shows little, and RPBE has no dispersion, so it binds large fragments too weakly. A star marks what is adsorbed. Each fragment is alone in its cell on a clean face, where a film that grows is crowded and rough. Energies are electronic, with no zero-point energy unless they say so. Against 9 binding energies of H, O and small molecules on Ru, Rh and Ir, derived from measurements, the mean absolute error was 0.33 eV (29% of the mean size) in rev-vdW-DF2, 0.49 (43%) in r²SCAN+rVV10, 0.33 (29%) in optB88-vdW and 0.29 (25%) in RPBE. In rev-vdW-DF2, all of them were too strong. RPBE's error is mostly that of NH₃ and two alkanes, which it binds too weakly or not at all. In rev-vdW-DF2, 7 differences between them of over 0.2 eV (0.61 on average) were 25% off, and 100% had the right sign. So rev-vdW-DF2 missed our pass mark (0.2 eV and 25%, with differences under 50% off and 85% right in sign). Trends between faces are barely tested. No measured case had a halogen, a precursor or a large ligand, or was on Mo or a compound."], "members": [{"member": "CsCl-type RuSi(110)", "rev-vdW-DF2": 0.0, "r²SCAN+rVV10": 0.04, "optB88-vdW": 0.02, "RPBE": 0.04}, {"member": "Ru(0001)", "rev-vdW-DF2": -0.27, "r²SCAN+rVV10": -0.29, "optB88-vdW": -0.24, "RPBE": -0.27}, {"member": "Ru(10-11)", "rev-vdW-DF2": -0.52, "r²SCAN+rVV10": -0.61, "optB88-vdW": -0.46, "RPBE": -0.47}, {"member": "RuAl(110)", "rev-vdW-DF2": -0.33, "r²SCAN+rVV10": -0.46, "optB88-vdW": -0.3, "RPBE": -0.37}], "agreement": {"margin": 0.05, "all methods but RPBE": {"on_each_member's_sign": {"agree": 3, "disagree": 0, "too_close_to_tell": 1}, "on_each_pair's_order": {"agree": 6, "disagree": 0}}, "all methods": {"on_each_member's_sign": {"agree": 3, "disagree": 0, "too_close_to_tell": 1}, "on_each_pair's_order": {"agree": 6, "disagree": 0}}, "r²SCAN+rVV10 against rev-vdW-DF2": {"on_each_member's_sign": {"agree": 3, "disagree": 0, "too_close_to_tell": 1}, "on_each_pair's_order": {"agree": 6, "disagree": 0}, "mean_difference": -0.05, "mean_absolute_difference_as_percent_of_the_mean_size": 25.0, "mean_absolute_difference_in_changes_between_members_as_percent_of_their_mean_size": 35.8}, "optB88-vdW against rev-vdW-DF2": {"on_each_member's_sign": {"agree": 3, "disagree": 0, "too_close_to_tell": 1}, "on_each_pair's_order": {"agree": 6, "disagree": 0}, "mean_difference": 0.035, "mean_absolute_difference_as_percent_of_the_mean_size": 12.5, "mean_absolute_difference_in_changes_between_members_as_percent_of_their_mean_size": 7.4}, "RPBE against rev-vdW-DF2": {"on_each_member's_sign": {"agree": 3, "disagree": 0, "too_close_to_tell": 1}, "on_each_pair's_order": {"agree": 6, "disagree": 0}, "mean_difference": 0.0125, "mean_absolute_difference_as_percent_of_the_mean_size": 11.6, "mean_absolute_difference_in_changes_between_members_as_percent_of_their_mean_size": 19.1}}}, {"quantity": "the barrier, as the rise from the reactants to the highest of them, the top and the products, in eV", "methods_and_checks": ["Plane-wave PAW DFT. rev-vdW-DF2 made the structures and vibrations, from starts that learned potentials proposed, and r²SCAN+rVV10, optB88-vdW and RPBE are single points on those structures. optB88-vdW is close kin to rev-vdW-DF2, so their agreement shows little, and RPBE has no dispersion, so it binds large fragments too weakly. A star marks what is adsorbed. Each fragment is alone in its cell on a clean face, where a film that grows is crowded and rough. Energies are electronic, with no zero-point energy unless they say so. Against 15 barriers of small molecules on Ru, Rh, Ir and NiAl, derived from measurements (three are those of functionals that match molecular beams, one of them RPBE), the mean absolute error was 0.41 eV (46% of the mean size) in rev-vdW-DF2, 0.50 (55%) in r²SCAN+rVV10, 0.35 (39%) in optB88-vdW and 0.16 (18%) in RPBE. On average rev-vdW-DF2 put the 7 from the gas 0.56 eV (77%) too low, the 5 splittings on the surface 0.29 eV (31%) too low and the 3 recombinations 0.28 eV (22%) too high. In rev-vdW-DF2, 29 differences between them of over 0.2 eV (0.87 on average) were 58% off, and 86% had the right sign. So rev-vdW-DF2 missed our pass mark (0.2 eV and 25%, with differences under 50% off and 85% right in sign). RPBE met it. Trends between faces are barely tested. No measured case had a halogen, a precursor or a large ligand, or was on Mo or a silicide."], "members": [{"member": "CsCl-type RuSi(110)", "rev-vdW-DF2": 0.35, "r²SCAN+rVV10": 0.4, "optB88-vdW": 0.4, "RPBE": 0.41}, {"member": "Ru(0001)", "rev-vdW-DF2": 0.3, "r²SCAN+rVV10": 0.31, "optB88-vdW": 0.33, "RPBE": 0.3}, {"member": "Ru(10-11)", "rev-vdW-DF2": 0.43, "r²SCAN+rVV10": 0.46, "optB88-vdW": 0.44, "RPBE": 0.4}, {"member": "RuAl(110)", "rev-vdW-DF2": 0.17, "r²SCAN+rVV10": 0.18, "optB88-vdW": 0.2, "RPBE": 0.19}], "agreement": {"margin": 0.05, "all methods but RPBE": {"on_each_member's_sign": {"agree": 4, "disagree": 0}, "on_each_pair's_order": {"agree": 4, "disagree": 0, "too_close_to_tell": 2}}, "all methods": {"on_each_member's_sign": {"agree": 4, "disagree": 0}, "on_each_pair's_order": {"agree": 4, "disagree": 0, "too_close_to_tell": 2}}, "r²SCAN+rVV10 against rev-vdW-DF2": {"on_each_member's_sign": {"agree": 4, "disagree": 0}, "on_each_pair's_order": {"agree": 5, "disagree": 0, "too_close_to_tell": 1}, "mean_difference": 0.025, "mean_absolute_difference_as_percent_of_the_mean_size": 8.0, "mean_absolute_difference_in_changes_between_members_as_percent_of_their_mean_size": 16.9}, "optB88-vdW against rev-vdW-DF2": {"on_each_member's_sign": {"agree": 4, "disagree": 0}, "on_each_pair's_order": {"agree": 4, "disagree": 0, "too_close_to_tell": 2}, "mean_difference": 0.03, "mean_absolute_difference_as_percent_of_the_mean_size": 9.6, "mean_absolute_difference_in_changes_between_members_as_percent_of_their_mean_size": 14.5}, "RPBE against rev-vdW-DF2": {"on_each_member's_sign": {"agree": 4, "disagree": 0}, "on_each_pair's_order": {"agree": 4, "disagree": 0, "too_close_to_tell": 2}, "mean_difference": 0.0125, "mean_absolute_difference_as_percent_of_the_mean_size": 8.8, "mean_absolute_difference_in_changes_between_members_as_percent_of_their_mean_size": 34.9}}}]}